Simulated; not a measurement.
{"formula": "HfTiTe3", "space_group": "P2_1/m", "property": "relaxed structure and formation energy", "method": {"name": "r²SCAN+rVV10", "program": "dft", "known_error": "On compounds with a large volume per atom in our tests, it missed measured formation enthalpies by 0.06 eV per atom and volumes by 1.7% on average. Its competing phases and elements may have used any of our builds. Put on one zero, their energies agreed within 0.13 meV per atom in nine of ten, but about one magnetic run in fifty ended in another state."}, "notes": ["A learned potential took the relaxation's first steps, and DFT finished it. No distortion of lower symmetry was looked for, except any that an order of spins or orbitals brings, so the crystal may be unstable against one.", "The values with spin–orbit coupling rest on a further run, with no atom moved and the spins started along c. All the others leave it out.", "The hull is built from a list of measured and predicted phases of these elements, in the same method. Most of those were relaxed by a learned potential and then loosely by DFT, which in a few left the potential's cell as it was.", "In our tests the cohesive energies of 22 transition metals missed by 0.4 eV per atom on average, and a compound carries its elements' errors in proportion.", "The states at the Fermi level are averaged over about 0.1 eV.", "A label such as Te1 counts that element's sites, in the structure's order.", "The formation energy is relative to hcp Hf, ω-Ti (lower in r²SCAN+rVV10 than its usual form) and trigonal Te.", "Our list of phases has no other structure of this formula, so none was compared.", "r²SCAN+rVV10 can give a metal moments that are too large, or that the real one lacks, and can choose the wrong order."], "caution": "Some of these results are doubtful; see the notes after them.", "structure": {"cell": {"a": 7.004, "b": 3.907, "c": 9.968, "beta": 104}, "sites": [["Hf", "2e", 0.2249, 0.25, 0.0012], ["Ti", "2e", 0.3792, 0.25, 0.3595], ["Te", "2e", 0.5167, 0.25, 0.8274], ["Te", "2e", 0.7618, 0.25, 0.497], ["Te", "2e", 0.9801, 0.25, 0.19]], "relaxed_in": "r²SCAN+rVV10", "before_relaxation": {"source": "a calculated one from the Alexandria database", "space_group": "P2_1/m", "cell": {"a": 7.111, "b": 3.889, "c": 9.939, "beta": 104.39}, "sites": [["Hf", "2e", 0.2172, 0.25, 0.003], ["Ti", "2e", 0.3775, 0.25, 0.3541], ["Te", "2e", 0.5152, 0.25, 0.8295], ["Te", "2e", 0.7572, 0.25, 0.4956], ["Te", "2e", 0.9831, 0.25, 0.1958]]}}, "values": {"formation_energy_eV_per_atom": -0.89, "energy_above_hull_meV_per_atom": 31, "cohesive_energy_eV_per_atom": 4.71, "band_gap_eV": 0.0, "states_at_fermi_level_per_eV_per_atom": 0.42, "unenhanced_sommerfeld_coefficient_mJ_per_K2_per_mol_of_atoms": 0.98, "density_g_per_cm3": 7.64, "volume_Å3_per_atom": 26.47, "magnetic_order": "antiferromagnetic", "kind_of_order_is_decided_in_this_method": false, "net_moment_μB_per_formula_unit": 0.0, "formation_energy_with_spin_orbit_eV_per_atom": -0.881, "band_gap_with_spin_orbit_eV": 0.0, "states_at_fermi_level_with_spin_orbit_per_eV_per_atom": 0.43, "dimensions_of_bonding": 3, "is_polar": false, "nearest_neighbours_Å": {"Ti–Te": 2.7, "Hf–Te": 2.84}, "neighbours": {"Hf": "6 Te at 2.84 to 2.98 Å, 1 Ti at 3.47 Å and 2 Hf at 3.70 Å [HfTe₆ octahedron, angles 84 to 99°]", "Ti": "6 Te at 2.70 to 2.91 Å, 1 Hf at 3.47 Å and 2 Ti at 3.50 Å [TiTe₆ octahedron, angles 83 to 100°]", "Te1": "2 Ti at 2.91 Å and 3 Hf (2 at 2.92 and 1 at 2.98 Å)", "Te2": "3 Ti (1 at 2.70 and 2 at 2.74 Å)", "Te3": "3 Hf (1 at 2.84 and 2 at 2.86 Å) and 1 Ti at 2.90 Å"}, "lowest_mixture_of_other_formulas": [{"formula": "HfTe2", "space_group": "P-3m1", "share_of_atoms": 0.6, "formation_energy_eV_per_atom": -0.981, "structure_is_from": "the Materials Project"}, {"formula": "Ti5Te4", "space_group": "I4/m", "share_of_atoms": 0.225, "formation_energy_eV_per_atom": -0.797, "structure_is_from": "the Materials Project"}, {"formula": "Ti3Te4", "space_group": "C2/m", "share_of_atoms": 0.175, "formation_energy_eV_per_atom": -0.875, "structure_is_from": "the Materials Project"}], "energy_above_that_mixture_meV_per_atom": 31}, "notes_on_the_results": {"notes": ["Through its 6 Te, Hf shares a face with 1 Ti, edges with 6 Hf, and corners with 6 Ti. Through its 6 Te, Ti shares a face with 1 Hf, edges with 4 Ti, and corners with 6 Hf.", "The magnetic order is undecided, since the lowest states are too close to rank with confidence."]}, "run_times": {"relaxation_and_ground_state": ["The learned potential PET-MAD, first guess at the structure, which DFT may not use (10 atoms): 12 s on 4 vCPUs (AMD EPYC).", "r²SCAN+rVV10 single point, 2 runs (10 atoms): 15 s (120 k-points, light settings) and 21 s (36 k-points, spin-polarised) on 4 vCPUs (AMD EPYC).", "r²SCAN+rVV10 single point, 16 runs (spin-polarised): from 10 s (10 atoms, 144 k-points, light settings) to 85 s (40 atoms, 36 k-points, light settings) on 16 vCPUs (AMD EPYC), summing to 8.6 min.", "r²SCAN+rVV10 relaxation, 2 runs (spin-polarised): 26 s (10 atoms, 144 k-points, 7 steps) and 84 s (20 atoms, 168 k-points, 5 steps) on 16 vCPUs (AMD EPYC).", "r²SCAN+rVV10 single point (20 atoms, 60 k-points, spin-polarised, light settings): 79 s on 16 vCPUs (AMD EPYC).", "r²SCAN+rVV10 single point with band energies (20 atoms, 168 k-points, bands at 156 k-points, spin-polarised): 2.0 min on 16 vCPUs (AMD EPYC).", "r²SCAN+rVV10 single point with density of states (20 atoms, 42 k-points, 336-point k-mesh for the density of states, spin-polarised): 61 s on 16 vCPUs (AMD EPYC).", "r²SCAN+rVV10+SOC single point with density of states (20 atoms, 42 k-points, 336-point k-mesh for the density of states): 3.1 min on 16 vCPUs (AMD EPYC).", "Together these used 4.8 vCPU-hours."]}}